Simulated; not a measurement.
{"formula": "Ti2MnGa2", "space_group": "P4/mbm", "property": "optical response and colour of a metal", "method": {"name": "r²SCAN", "program": "dft", "known_error": "In our tests on 21 metals, its reflectance near 633 nm missed the measured one by 4 percentage points in the median, but by 19 to 28 in copper, TiN and AuAl₂, and in an earlier test by 38 in VN."}, "notes": ["The spectrum is that of independent particles, without local fields or spin–orbit coupling. The free electrons' damping isn't calculated, but taken as 0.1 eV. The transitions between bands are smeared by 0.1 eV, and their lifetimes, which would smooth peaks and dips, are left out.", "A reflectance is a flat surface's at normal incidence, and the colour is that of its mirror reflection in daylight. They and ε are means over polarisations. The film is free-standing and has that mean ε, and the sunlight is AM1.5G. The sphere is far smaller than the wavelength, and a value for a range is a mean over photon energy.", "These are the figures of the magnetic order that is given, and can change much with that order. The plasma energy and colour can be far off if the moments are false.", "The lowest plasmon is taken as the first energy at which ε₁ rises through zero with an ε₂ under 2, or under 5 if that zero is sharp. The strongest peak of energy loss can lie far higher. Over 8 eV ε₁ often grazes zero, so the plasmon can be many eV wide, and another zero could have counted. Its energy hasn't been tested against measurement.", "The remaining notes are on the crystal's structure and ground state.", "r²SCAN can give a metal moments that are too large, or that the real one lacks, and can choose the wrong order."], "values": {"unscreened_plasma_energy_of_free_electrons_eV": 3.03, "least_unscreened_plasma_energy_over_polarisations_eV": 2.62, "polarisation_of_plasmon_and_onset": "along c", "lowest_plasmon_eV": 16.73, "interband_onset_eV": null, "reflectance_percent": {"450 nm": 45, "550 nm": 51, "633 nm": 53, "650 nm": 52}, "permittivity_at_633_nm": {"ε1": 2.7, "ε2": 23}, "interband_ε2": {"0.5 eV": 44, "0.75 eV": 33, "1 eV": 29, "1.25 eV": 26, "1.5 eV": 22, "2 eV": 23, "3 eV": 13, "5 eV": 7.4}, "colour_CIELAB": {"L*": 77, "a*": 1, "b*": 6, "C*": 7}, "sunlight_absorbed_by_an_opaque_piece_percent": 47, "daylight_through_a_10_nm_film_percent": 26, "width_of_hyperbolic_range_eV": 0.0, "absorption_of_a_small_sphere_in_water_um2_per_um3": {"400 to 700 nm": 15, "700 to 1350 nm": 5.6}, "mean_interband_ε2_from_800_to_2500_nm": 29}, "structure": {"cell": {"a": 6.638, "c": 3.59}, "sites": [["Ti", "4g", 0.1675, 0.6675, 0], ["Mn", "2b", 0, 0, 0.5], ["Ga", "4h", 0.366, 0.866, 0.5]], "relaxed_in": "r²SCAN", "starting_structure": "a calculated one from the Alexandria database"}, "ground_state": {"method": "r²SCAN", "program": "dft", "energy_above_hull_meV_per_atom": 39, "magnetic_order": "ferrimagnetic"}, "notes_on_the_results": {"notes": ["The free electrons' plasma energy is 3.03 eV (2.6 across c and 3.7 along c). The plasmon is given for light polarised along c, where the crystal conducts best. That polarisation's ε₁ first rises through zero at 1.33 eV, but with an ε₂ of 19 that is too damped to count as a plasmon. The lowest zero that is sharp, or has little loss, is the plasmon at 16.73 eV.", "Up to 8 eV, the mean ε₂ of the transitions between bands has a local peak of 10 at 6.4 eV. For light polarised along c, the ε₂ of the transitions between bands is already over 1 at 0.3 eV, the lowest energy that is looked at, so no onset is given. A clear window, in which it stays under 1 just above the plasmon, is looked for only where the plasmon lies under 5 eV.", "At 633 nm, by axis, ε is 2.3 + 28i across c and 3.7 + 14i along c. Depending on the polarisation, it reflects 58% across c and 44% along c, a contrast of 13 points by the unrounded values.", "The absorption of a small sphere of it in water has no strong, clear peak between 0.5 and 5 eV, but rises to 55 μm² per μm³ by 5 eV. The sphere's plasmon needs ε₁ near −3.5 and a small ε₂.", "From 3.07 eV to 4.35 eV, ε₁ is negative for one polarisation and positive for another, and that is the widest of several such stretches. But to count as hyperbolic it has to be larger in size than ε₂ in both, and no such range is 0.05 eV wide. Within that stretch it comes nearest at 4.08 eV, where ε is −0.77 + 8.4i across c and 1.0 + 11i along c."]}, "run_times": {"this_property": ["r²SCAN single point with independent-particle optics (10 atoms, 576 k-points, 288-point k-mesh for the optics, 146 bands, k·p interpolation between the k-points, spin-polarised): 55 s on 16 vCPUs (AMD EPYC)."]}}